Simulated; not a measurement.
{"formula": "Mg2Ag7ZnSb2", "space_group": "Cmmm", "property": "Mössbauer parameters", "of": {"nucleus": "121Sb"}, "method": {"name": "r²SCAN", "program": "dft", "known_error": "In our tests its isomer shifts missed 16 measured ones by 0.5 mm/s on average, and its quadrupole couplings missed 83 measured ones of various elements, three of them Sb's, by 10% in the median."}, "notes": ["The parameters are for atoms at rest. Velocities are for the γ ray of 37.13 keV. The coupling is eQVzz, for the ground level's tabulated quadrupole moment Q of −543 mb (Stone, IAEA, INDC(NDS)-0833, 2021).", "The isomer shift is against InSb, from the density at the nucleus by a straight line that is fitted to the measured shifts of 16 sites. In our tests that line put InSb itself at +0.47 mm/s, and not at zero. How well it ranks similar crystals hasn't been tested.", "Spin–orbit coupling is left out, which can move the gradients at and beside Sb. In our tests it moved some heavy elements' by next to nothing, and Bi's in Bi₂Se₃ by over half."], "values": {"sites": {"Sb": {"isomer_shift_mm_per_s": -0.08, "quadrupole_coupling_mm_per_s": -8.81, "Vzz_1e21_V_per_m2": 20.1, "asymmetry": 0.35, "Vzz_axis": "along c"}}}, "structure": {"cell": {"a": 5.872, "b": 6.016, "c": 13.094}, "sites": [["Mg", "4k", 0, 0, 0.3103], ["Ag", "2a", 0, 0, 0], ["Ag", "4h", 0.2421, 0, 0.5], ["Ag", "8m", 0.25, 0.25, 0.1468], ["Zn", "2b", 0.5, 0, 0], ["Sb", "4l", 0, 0.5, 0.3116]], "relaxed_in": "r²SCAN", "starting_structure": "a calculated one from the Alexandria database"}, "ground_state": {"method": "r²SCAN", "program": "dft", "energy_above_hull_meV_per_atom": 103, "magnetic_order": "none"}, "notes_on_the_results": {"notes": ["By Löwdin's projections, Sb's valence shell holds 1.83 s and 4.40 p electrons, of which the p orbital along the axis of Vzz holds 1.35 electrons, and the two across it 1.53 each on average. These counts move charge from anions to cations, so they compare only between sites with like neighbours, and to about 0.03 electron. In our tests an imbalance of under 0.2 electron followed the gradient poorly. In a few test crystals an s electron was worth about −19 mm/s of shift, and a p electron +1."]}, "run_times": {"this_property": ["r²SCAN single point with electric field gradients, 2 runs (12 atoms): 18 s (432 k-points) and 21 s (864 k-points) on 16 vCPUs (AMD EPYC).", "r²SCAN single point (12 atoms, 432 k-points): 14 s on 16 vCPUs (AMD EPYC).", "Together these used 14 vCPU-minutes."]}}